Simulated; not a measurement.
{"formula": "Ba4La2Ti3Nb2O18", "space_group": "R-3m", "property": "refractive index and optical absorption", "method": {"name": "r²SCAN by independent particles, moved to HSE06's gap, without excitons, local fields, phonons or spin–orbit coupling", "program": "dft", "known_error": "In our tests on 54 crystals with direct gaps over 1.2 eV, it missed the refractive index measured below the gap by 3% on average, while Abbe numbers were about a quarter too high, and absorption near the edge was often only half the measured."}, "notes": ["r²SCAN misplaces the f levels of La, so the transitions from or to them are unreliable.", "The onsets share the error of HSE06's gap. In our tests on 25 oxides of early transition metals to which it gave 2 to 4 eV, HSE06 missed the measured gap, mostly an edge of absorption, by 0.4 eV on average, and was usually too wide.", "The remaining notes are on the crystal's structure and ground state.", "The gap in r²SCAN is typically 20 to 30% too narrow, by our tests."], "values": {"refractive_index_at_long_wavelengths": 2.21, "electronic_permittivity": 4.87, "refractive_index_at_589_nm": 2.28, "refractive_index_at_589_nm_by_polarisation": {"across c": 2.3, "along c": 2.22}, "birefringence_at_long_wavelengths": 0.073, "birefringence_at_589_nm": 0.081, "abbe_number": 24, "onset_of_direct_absorption_at_1_per_μm_eV": 4.0, "onset_above_band_gap_eV": 0.17, "onset_of_direct_absorption_at_10_per_μm_eV": 4.47, "direct_absorption_at_589_nm_per_μm": 0, "efficiency_of_an_ideal_solar_cell_0.5_μm_thick_by_direct_absorption_percent": 0.0}, "structure": {"cell": {"a": 5.668, "c": 41.591}, "sites": [["Ba", "6c", 0, 0, 0.1879], ["Ba", "6c", 0, 0, 0.3603], ["La", "6c", 0, 0, 0.0852], ["Ti", "3a", 0, 0, 0], ["Ti", "6c", 0, 0, 0.2778], ["Nb", "6c", 0, 0, 0.4468], ["O", "18h", 0.1627, 0.8373, 0.1333], ["O", "18h", 0.163, 0.837, 0.9717], ["O", "18h", 0.1645, 0.8355, 0.2523]], "relaxed_in": "r²SCAN", "starting_structure": "a calculated one from the Materials Project"}, "ground_state": {"method": "r²SCAN", "program": "dft", "energy_above_hull_meV_per_atom": 22, "magnetic_order": "none"}, "notes_on_the_results": {"notes": ["Every transition is moved up by 1.08 eV, which makes the least direct gap 3.83 eV, as in HSE06. That is also its band gap.", "The transition across r²SCAN's least direct gap, at Γ, is forbidden or nearly so: its Kane energy 2|p|²/m is under 0.01 eV. The first transition at that point whose mean Kane energy is 1 eV or more lies 0.22 eV higher.", "The polarisations' onsets lie close together: their spread, from where one reaches 1 per μm to where all do, is 0.08 eV.", "Up to 11 eV, the mean ε₂, smoothed by 0.1 eV, has peaks of 6.5 at 6.7 eV and 5.0 at 8.6 eV."]}, "run_times": {"this_property": ["HSE06 single point with band energies (29 atoms, 32 k-points, bands at 1 k-point): 52 s on 16 vCPUs (AMD EPYC).", "r²SCAN single point with independent-particle optics (29 atoms, 50 k-points, 269 bands, k·p interpolation between the k-points): 2.8 min on 4 vCPUs (AMD EPYC).", "r²SCAN single point with independent-particle optics (29 atoms, 50 k-points, 1 k-point for the optics, 114 empty bands): 36 s on 4 vCPUs (AMD EPYC).", "Together these used 27 vCPU-minutes."]}}